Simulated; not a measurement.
{"formula": "K2TaF7", "space_group": "Pnma", "property": "electric field gradients and quadrupole couplings", "method": {"name": "r²SCAN", "program": "dft", "known_error": "In our tests on 74 crystals, 83 quadrupole couplings of various elements lay typically 10% from the measured ones, and within 25% four times in five, though small ones can be far off."}, "notes": ["The gradients are for atoms at rest. Vzz is the tensor's principal value of largest size. A coupling is the size of eQVzz/h, for the isotope's tabulated quadrupole moment Q (Stone, IAEA, INDC(NDS)-0833, 2021). A site's number counts its element's sites in the structure's order.", "Spin–orbit coupling is left out, which can move the gradients at and beside Ta. In our tests it moved some heavy elements' by next to nothing, and Bi's in Bi₂Se₃ by over half.", "The remaining notes are on the crystal's structure and ground state.", "A real form can lie above another if it is made at high pressure or temperature. DFT can also misrank two forms, as r²SCAN puts rutile above anatase, and hcp Co above bcc.", "The gap of a halide in r²SCAN is typically 25 to 35% too narrow, by our tests."], "caution": "Some of these results are doubtful; see the notes after them.", "values": {"sites": {"K1": {"Vzz_1e21_V_per_m2": -0.82, "asymmetry": 0.28, "Vzz_axis": "at 48° to its shortest bond (to F)", "isotope": "39K", "quadrupole_coupling_size_MHz": 1.2, "highest_NQR_line_MHz": 0.606}, "K2": {"Vzz_1e21_V_per_m2": 0.58, "asymmetry": 0.86, "Vzz_axis": "at 83° to its shortest bond (to F)", "isotope": "39K", "quadrupole_coupling_size_MHz": 0.848, "highest_NQR_line_MHz": 0.474}, "Ta": {"Vzz_1e21_V_per_m2": 17.7, "asymmetry": 0.2, "isotope": "181Ta", "quadrupole_coupling_size_MHz": 1360, "highest_NQR_line_MHz": 290}, "F1": {"Vzz_1e21_V_per_m2": 8.32, "asymmetry": 0.13}, "F2": {"Vzz_1e21_V_per_m2": 7.24, "asymmetry": 0.67}, "F3": {"Vzz_1e21_V_per_m2": 7.04, "asymmetry": 0.64}, "F4": {"Vzz_1e21_V_per_m2": 8.11, "asymmetry": 0.54}}}, "structure": {"cell": {"a": 9.963, "b": 5.748, "c": 11.282}, "sites": [["K", "4c", 0.023, 0.25, 0.1678], ["K", "4c", 0.1208, 0.25, 0.5555], ["Ta", "4c", 0.2541, 0.25, 0.8829], ["F", "4c", 0.3591, 0.25, 0.0319], ["F", "8d", 0.1013, 0.5287, 0.3487], ["F", "8d", 0.1522, 0.0284, 0.9795], ["F", "8d", 0.175, 0.0438, 0.7646]], "relaxed_in": "r²SCAN", "starting_structure": "a calculated one from the Materials Project"}, "ground_state": {"method": "r²SCAN", "program": "dft", "energy_above_hull_meV_per_atom": 11, "magnetic_order": "none"}, "notes_on_the_results": {"notes": ["Where the asymmetry is near 1, Vzz's sign and axis say little.", "The remaining notes are on the crystal's structure and ground state.", "The crystal lies 11 meV per atom above another structure of this formula, a measured one (COD 1530889) in space group P2_1/c."]}, "run_times": {"this_property": ["r²SCAN single point with electric field gradients (40 atoms, 60 k-points): 11 s on 16 vCPUs (AMD EPYC)."]}}